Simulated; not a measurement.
{"formula": "C10H4O9Sr2", "space_group": "C2/c", "property": "electric field gradients and quadrupole couplings", "method": {"name": "r²SCAN+rVV10", "program": "dft", "known_error": "In our tests on 74 crystals, 83 quadrupole couplings of various elements lay typically 10% from the measured ones, and within 25% four times in five, though small ones can be far off."}, "notes": ["The gradients are for atoms at rest. Vzz is the tensor's principal value of largest size. A coupling is the size of eQVzz/h, for the isotope's tabulated quadrupole moment Q (Stone, IAEA, INDC(NDS)-0833, 2021). A site's number counts its element's sites in the structure's order.", "Our tests had no ²H. Where water or a CH₃, NH₃ or NH₄ group turns, a measured coupling is an average, and can be far smaller.", "The remaining notes are on the crystal's structure and ground state.", "The gap in r²SCAN+rVV10 is typically 20 to 30% too narrow, by our tests."], "structure": {"cell": {"a": 8.129, "b": 17.198, "c": 7.614, "beta": 98.36}, "sites": [["Sr", "4e", 0, 0.1682, 0.25], ["Sr", "4e", 0, 0.7785, 0.25], ["H", "8f", 0.0597, 0.0229, 0.8366], ["H", "8f", 0.2245, 0.0254, 0.584], ["C", "8f", 0.0532, 0.423, 0.4778], ["C", "8f", 0.1046, 0.4378, 0.977], ["C", "8f", 0.1151, 0.3427, 0.4444], ["C", "8f", 0.1551, 0.486, 0.4558], ["C", "8f", 0.2288, 0.3778, 0.9438], ["O", "4e", 0, 0.0128, 0.25], ["O", "8f", 0.0106, 0.2878, 0.4414], ["O", "8f", 0.1288, 0.1183, 0.9625], ["O", "8f", 0.1998, 0.3318, 0.8142], ["O", "8f", 0.236, 0.1645, 0.5795]], "relaxed_in": "r²SCAN+rVV10", "starting_structure": "a measured one from the Crystallography Open Database"}, "values": {"sites": {"Sr1": {"Vzz_1e21_V_per_m2": 4.94, "asymmetry": 0.46, "isotope": "87Sr", "quadrupole_coupling_size_MHz": 36.4, "highest_NQR_line_MHz": 5.97}, "Sr2": {"Vzz_1e21_V_per_m2": 3.71, "asymmetry": 0.68, "isotope": "87Sr", "quadrupole_coupling_size_MHz": 27.3, "highest_NQR_line_MHz": 4.38}, "H1": {"Vzz_1e21_V_per_m2": 3.69, "asymmetry": 0.13, "isotope": "2H", "quadrupole_coupling_size_MHz": 0.255, "highest_NQR_line_MHz": 0.199}, "H2": {"Vzz_1e21_V_per_m2": 2.79, "asymmetry": 0.04, "isotope": "2H", "quadrupole_coupling_size_MHz": 0.193, "highest_NQR_line_MHz": 0.147}, "C1": {"Vzz_1e21_V_per_m2": 2.64, "asymmetry": 0.32}, "C2": {"Vzz_1e21_V_per_m2": 2.57, "asymmetry": 0.37}, "C3": {"Vzz_1e21_V_per_m2": 3.8, "asymmetry": 0.25}, "C4": {"Vzz_1e21_V_per_m2": 3.23, "asymmetry": 0.14}, "C5": {"Vzz_1e21_V_per_m2": 4.22, "asymmetry": 0.35}, "O1": {"Vzz_1e21_V_per_m2": -14.6, "asymmetry": 0.72, "Vzz_axis": "at 90° to the line to its nearest atom, an H", "isotope": "17O", "quadrupole_coupling_size_MHz": 9.05, "highest_NQR_line_MHz": 2.51}, "O2": {"Vzz_1e21_V_per_m2": -13.2, "asymmetry": 0.62, "Vzz_axis": "at 89° to its shortest bond (to C)", "isotope": "17O", "quadrupole_coupling_size_MHz": 8.16, "highest_NQR_line_MHz": 2.3}, "O3": {"Vzz_1e21_V_per_m2": -12.1, "asymmetry": 0.63, "Vzz_axis": "at 89° to its shortest bond (to C)", "isotope": "17O", "quadrupole_coupling_size_MHz": 7.49, "highest_NQR_line_MHz": 2.11}, "O4": {"Vzz_1e21_V_per_m2": -12.7, "asymmetry": 0.59, "Vzz_axis": "at 88° to its shortest bond (to C)", "isotope": "17O", "quadrupole_coupling_size_MHz": 7.86, "highest_NQR_line_MHz": 2.23}, "O5": {"Vzz_1e21_V_per_m2": -14.1, "asymmetry": 0.43, "Vzz_axis": "at 89° to its shortest bond (to C)", "isotope": "17O", "quadrupole_coupling_size_MHz": 8.73, "highest_NQR_line_MHz": 2.53}}}, "ground_state": {"method": "r²SCAN+rVV10", "program": "dft", "energy_above_hull_meV_per_atom": 137, "magnetic_order": "none"}, "notes_on_the_results": {"notes": ["By Löwdin's projections, O1's p orbital along the axis of Vzz holds 1.94 electrons, and the two across it 1.56 each on average; O2's p orbital along the axis of Vzz holds 1.82 electrons, and the two across it 1.51 each on average; O5's p orbital along the axis of Vzz holds 1.83 electrons, and the two across it 1.50 each on average. These counts move charge from anions to cations, so they compare only between sites with like neighbours, and to about 0.03 electron. In our tests such counts followed large changes of a gradient, but not always those of about 10%."]}, "run_times": {"this_property": ["r²SCAN+rVV10 single point with electric field gradients (50 atoms, 90 k-points): 30 s on 16 vCPUs (AMD EPYC).", "r²SCAN+rVV10 single point (50 atoms, 90 k-points): 38 s on 16 vCPUs (AMD EPYC).", "Together these used 18 vCPU-minutes."]}}